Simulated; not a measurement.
{"material": "amorphous Sc₀.₉Lu₀.₁O₁.₅ on GaN", "family": "amorphous insulators on GaN and silicon carbide", "design": {"channel": "GaN", "host": "Sc", "guest": "Lu", "share": 0.1, "nitrogen": 0}, "what": "one periodic stack of amorphous Sc₀.₉Lu₀.₁O₁.₅ and GaN(0001), with two interfaces", "formula": "Ga120Lu4Sc40H18N120O75", "method": "Quenched from the melt with the learned potential PET-MAD, and partly relaxed in r²SCAN with the channel's inner planes held. The barriers use this stack's line-up, HSE06 edges for the channel, and dielectric-dependent PBE0 edges for the vibrating glass. The channel is two mirrored halves, whose backs are capped with hydrogen and face each other across a gap.", "check_against_measurements": {"summary": "Barriers for holes were compared with 18 photoemission values from three groups, mostly of simple oxides on GaN. A change of insulator within one group's values was 0.63 eV off, against 1.03 eV for predicting no change, but among the metal oxides alone it was hardly better than predicting no change. Barriers for electrons failed the same check (1.6 eV off, no better than no change), and oxynitrides, the interface's own dipole and the other properties are unchecked.", "properties": {"barrier for holes": {"bar": "missed, with an error in a change of 0.63 eV, where 0.5 was allowed and predicting no change gives 1.03", "least_change_taken_as_resolved": "0.65 eV"}}, "failed": {"barrier for electrons": "an error in a change of 1.63 eV, against a bar of 0.50 and 1.60 for predicting no change"}}, "known_limit": "Against 12 measured cases on GaN and SiC, ten of this method's conduction edges were within about 0.8 eV, as often high as low. MgO's was about 3 eV too low, and that of an oxide of Al and Ti 1.5 eV too high. So a change in the barrier for electrons between insulators was no better than predicting none.", "caveats": ["By our own rule, a cell is partly crystallised if its cations' strongest Bragg peak is over half a perfect crystal's. Glassy ones have 0.15 to 0.4 of it, and some lie between.", "The hybrid's gaps of these glasses can miss those of real films by about 2 eV either way. Silica's is 9.9 eV against a measured 8.9 (Afanas'ev and Stesmans, 2000), and MgO's barriers on GaN are 2.3 eV for holes and 0.1 for electrons, against a measured 1.2 and 2.8 (Supardan and colleagues, 2019)."], "quench_ps": 13.8, "partly_crystallised": false, "strongest_bragg_peak_of_the_cations": 0.472, "barriers_ev": {"electrons": 2.229, "holes": 0.505}, "r2scan_gap_at_one_k_point_ev": 2.232, "largest_force_left_ev_angstrom": 0.072, "structure_from_learned_potential": {"lattice_angstrom": [[9.567, 5.524, 0.0], [-9.567, 5.524, 0.0], [0.0, 0.0, 46.947]], "sites_fractional": [["Ga", 1.0, 0.4968, 0.5973], ["Ga", 0.1663, 0.8316, 0.5989], ["Ga", 0.9978, 0.9991, 0.5985], ["Ga", 0.1613, 0.3311, 0.5999], ["Ga", 0.3361, 0.6687, 0.5974], ["Ga", 0.3281, 0.1655, 0.596], ["Ga", 0.4994, 0.4995, 0.5903], ["Ga", 0.668, 0.8363, 0.5983], ["Ga", 0.4998, 0.0012, 0.5948], ["Ga", 0.669, 0.3358, 0.5958], ["Ga", 0.8346, 0.6655, 0.5987], ["Ga", 0.8331, 0.1643, 0.6005], ["N", 0.1667, 0.6645, 0.5843], ["N", 0.3302, 0.9994, 0.5835], ["N", 0.1631, 0.1672, 0.5841], ["N", 0.3303, 0.4974, 0.5847], ["N", 0.5013, 0.8339, 0.5833], ["N", 0.4989, 0.332, 0.5829], ["N", 0.6675, 0.6677, 0.5846], ["N", 0.8335, 0.0002, 0.5842], ["N", 0.6699, 0.1686, 0.5839], ["N", 0.8355, 0.501, 0.5836], ["N", 0.9995, 0.8331, 0.5846], ["N", 0.9978, 0.3303, 0.5844], ["Ga", 0.1663, 0.6666, 0.5426], ["Ga", 0.3321, 0.9991, 0.542], ["Ga", 0.1653, 0.1666, 0.5425], ["Ga", 0.3304, 0.4992, 0.5419], ["Ga", 0.5004, 0.8331, 0.542], ["Ga", 0.4999, 0.3316, 0.541], ["Ga", 0.6692, 0.6691, 0.5418], ["Ga", 0.8339, 0.0009, 0.5428], ["Ga", 0.6685, 0.1669, 0.5423], ["Ga", 0.8344, 0.5007, 0.5421], ["Ga", 0.0005, 0.8339, 0.5429], ["Ga", 0.9992, 0.3323, 0.5428], ["N", 0.0, 0.5, 0.5287], ["N", 0.1667, 0.8333, 0.5287], ["N", 0.0, 0.0, 0.5287], ["N", 0.1667, 0.3333, 0.5287], ["N", 0.3333, 0.6667, 0.5287], ["N", 0.3333, 0.1667, 0.5287], ["N", 0.5, 0.5, 0.5287], ["N", 0.6667, 0.8333, 0.5287], ["N", 0.5, 0.0, 0.5287], ["N", 0.6667, 0.3333, 0.5287], ["N", 0.8333, 0.6667, 0.5287], ["N", 0.8333, 0.1667, 0.5287], ["Ga", 0.0, 0.5, 0.487], ["Ga", 0.1667, 0.8333, 0.487], ["Ga", 0.0, 0.0, 0.487], ["Ga", 0.1667, 0.3333, 0.487], ["Ga", 0.3333, 0.6667, 0.487], ["Ga", 0.3333, 0.1667, 0.487], ["Ga", 0.5, 0.5, 0.487], ["Ga", 0.6667, 0.8333, 0.487], ["Ga", 0.5, 0.0, 0.487], ["Ga", 0.6667, 0.3333, 0.487], ["Ga", 0.8333, 0.6667, 0.487], ["Ga", 0.8333, 0.1667, 0.487], ["N", 0.1667, 0.6667, 0.4734], ["N", 0.3333, 1.0, 0.4734], ["N", 0.1667, 0.1667, 0.4734], ["N", 0.3333, 0.5, 0.4734], ["N", 0.5, 0.8333, 0.4734], ["N", 0.5, 0.3333, 0.4734], ["N", 0.6667, 0.6667, 0.4734], ["N", 0.8333, 1.0, 0.4734], ["N", 0.6667, 0.1667, 0.4734], ["N", 0.8333, 0.5, 0.4734], ["N", 0.0, 0.8333, 0.4734], ["N", 1.0, 0.3333, 0.4734], ["Ga", 0.1667, 0.6667, 0.4317], ["Ga", 0.3333, 1.0, 0.4317], ["Ga", 0.1667, 0.1667, 0.4317], ["Ga", 0.3333, 0.5, 0.4317], ["Ga", 0.5, 0.8333, 0.4317], ["Ga", 0.5, 0.3333, 0.4317], ["Ga", 0.6667, 0.6667, 0.4317], ["Ga", 0.8333, 1.0, 0.4317], ["Ga", 0.6667, 0.1667, 0.4317], ["Ga", 0.8333, 0.5, 0.4317], ["Ga", 0.0, 0.8333, 0.4317], ["Ga", 1.0, 0.3333, 0.4317], ["N", 0.0, 0.5, 0.418], ["N", 0.1667, 0.8333, 0.418], ["N", 0.0, 0.0, 0.418], ["N", 0.1667, 0.3333, 0.418], ["N", 0.3333, 0.6667, 0.418], ["N", 0.3333, 0.1667, 0.418], ["N", 0.5, 0.5, 0.418], ["N", 0.6667, 0.8333, 0.418], ["N", 0.5, 0.0, 0.418], ["N", 0.6667, 0.3333, 0.418], ["N", 0.8333, 0.6667, 0.418], ["N", 0.8333, 0.1667, 0.418], ["Ga", 0.0, 0.5, 0.3764], ["Ga", 0.1667, 0.8333, 0.3764], ["Ga", 0.0, 0.0, 0.3764], ["Ga", 0.1667, 0.3333, 0.3764], ["Ga", 0.3333, 0.6667, 0.3764], ["Ga", 0.3333, 0.1667, 0.3764], ["Ga", 0.5, 0.5, 0.3764], ["Ga", 0.6667, 0.8333, 0.3764], ["Ga", 0.5, 0.0, 0.3764], ["Ga", 0.6667, 0.3333, 0.3764], ["Ga", 0.8333, 0.6667, 0.3764], ["Ga", 0.8333, 0.1667, 0.3764], ["N", 0.1667, 0.6667, 0.3627], ["N", 0.3333, 1.0, 0.3627], ["N", 0.1667, 0.1667, 0.3627], ["N", 0.3333, 0.5, 0.3627], ["N", 0.5, 0.8333, 0.3627], ["N", 0.5, 0.3333, 0.3627], ["N", 0.6667, 0.6667, 0.3627], ["N", 0.8333, 1.0, 0.3627], ["N", 0.6667, 0.1667, 0.3627], ["N", 0.8333, 0.5, 0.3627], ["N", 0.0, 0.8333, 0.3627], ["N", 1.0, 0.3333, 0.3627], ["H", 0.3333, 1.0, 0.341], ["H", 0.1667, 0.1667, 0.341], ["H", 0.3333, 0.5, 0.341], ["H", 0.5, 0.8333, 0.341], ["H", 0.6667, 0.6667, 0.341], ["H", 0.6667, 0.1667, 0.341], ["H", 0.8333, 0.5, 0.341], ["H", 0.0, 0.8333, 0.341], ["H", 1.0, 0.3333, 0.341], ["Ga", 0.0015, 0.5055, 1.0], ["Ga", 0.1722, 0.8372, 0.0003], ["Ga", 0.0013, 0.0057, 0.0027], ["Ga", 0.1716, 0.3382, 0.0006], ["Ga", 0.3346, 0.6686, 0.9982], ["Ga", 0.335, 0.168, 0.9993], ["Ga", 0.4995, 0.5024, 0.0009], ["Ga", 0.6669, 0.8378, 0.0009], ["Ga", 0.5011, 0.0039, 0.998], ["Ga", 0.6682, 0.3366, 0.9989], ["Ga", 0.8337, 0.6678, 0.0011], ["Ga", 0.8325, 0.17, 0.0018], ["N", 0.1694, 0.6693, 0.0133], ["N", 0.3365, 0.003, 0.0136], ["N", 0.1711, 0.1715, 0.0139], ["N", 0.336, 0.5058, 0.0141], ["N", 0.4988, 0.8365, 0.0129], ["N", 0.5019, 0.3362, 0.0133], ["N", 0.6675, 0.67, 0.0137], ["N", 0.8322, 0.0034, 0.0149], ["N", 0.665, 0.1695, 0.0134], ["N", 0.8335, 0.5012, 0.0137], ["N", 0.0026, 0.8354, 0.0135], ["N", 0.0016, 0.3373, 0.0135], ["Ga", 0.1675, 0.6669, 0.055], ["Ga", 0.3343, 0.0006, 0.0551], ["Ga", 0.1682, 0.1679, 0.0555], ["Ga", 0.3339, 0.5013, 0.0554], ["Ga", 0.4992, 0.8338, 0.0548], ["Ga", 0.5004, 0.3335, 0.055], ["Ga", 0.6667, 0.667, 0.0555], ["Ga", 0.8328, 0.0003, 0.0561], ["Ga", 0.6657, 0.1668, 0.0551], ["Ga", 0.8332, 0.4995, 0.0553], ["Ga", 0.0007, 0.8332, 0.0554], ["Ga", 0.0005, 0.3341, 0.0553], ["N", 0.0, 0.5, 0.069], ["N", 0.1667, 0.8333, 0.069], ["N", 0.0, 0.0, 0.069], ["N", 0.1667, 0.3333, 0.069], ["N", 0.3333, 0.6667, 0.069], ["N", 0.3333, 0.1667, 0.069], ["N", 0.5, 0.5, 0.069], ["N", 0.6667, 0.8333, 0.069], ["N", 0.5, 0.0, 0.069], ["N", 0.6667, 0.3333, 0.069], ["N", 0.8333, 0.6667, 0.069], ["N", 0.8333, 0.1667, 0.069], ["Ga", 0.0, 0.5, 0.1106], ["Ga", 0.1667, 0.8333, 0.1106], ["Ga", 0.0, 0.0, 0.1106], ["Ga", 0.1667, 0.3333, 0.1106], ["Ga", 0.3333, 0.6667, 0.1106], ["Ga", 0.3333, 0.1667, 0.1106], ["Ga", 0.5, 0.5, 0.1106], ["Ga", 0.6667, 0.8333, 0.1106], ["Ga", 0.5, 0.0, 0.1106], ["Ga", 0.6667, 0.3333, 0.1106], ["Ga", 0.8333, 0.6667, 0.1106], ["Ga", 0.8333, 0.1667, 0.1106], ["N", 0.1667, 0.6667, 0.1243], ["N", 0.3333, 1.0, 0.1243], ["N", 0.1667, 0.1667, 0.1243], ["N", 0.3333, 0.5, 0.1243], ["N", 0.5, 0.8333, 0.1243], ["N", 0.5, 0.3333, 0.1243], ["N", 0.6667, 0.6667, 0.1243], ["N", 0.8333, 1.0, 0.1243], ["N", 0.6667, 0.1667, 0.1243], ["N", 0.8333, 0.5, 0.1243], ["N", 0.0, 0.8333, 0.1243], ["N", 1.0, 0.3333, 0.1243], ["Ga", 0.1667, 0.6667, 0.166], ["Ga", 0.3333, 1.0, 0.166], ["Ga", 0.1667, 0.1667, 0.166], ["Ga", 0.3333, 0.5, 0.166], ["Ga", 0.5, 0.8333, 0.166], ["Ga", 0.5, 0.3333, 0.166], ["Ga", 0.6667, 0.6667, 0.166], ["Ga", 0.8333, 1.0, 0.166], ["Ga", 0.6667, 0.1667, 0.166], ["Ga", 0.8333, 0.5, 0.166], ["Ga", 0.0, 0.8333, 0.166], ["Ga", 1.0, 0.3333, 0.166], ["N", 0.0, 0.5, 0.1796], ["N", 0.1667, 0.8333, 0.1796], ["N", 0.0, 0.0, 0.1796], ["N", 0.1667, 0.3333, 0.1796], ["N", 0.3333, 0.6667, 0.1796], ["N", 0.3333, 0.1667, 0.1796], ["N", 0.5, 0.5, 0.1796], ["N", 0.6667, 0.8333, 0.1796], ["N", 0.5, 0.0, 0.1796], ["N", 0.6667, 0.3333, 0.1796], ["N", 0.8333, 0.6667, 0.1796], ["N", 0.8333, 0.1667, 0.1796], ["Ga", 0.0, 0.5, 0.2213], ["Ga", 0.1667, 0.8333, 0.2213], ["Ga", 0.0, 0.0, 0.2213], ["Ga", 0.1667, 0.3333, 0.2213], ["Ga", 0.3333, 0.6667, 0.2213], ["Ga", 0.3333, 0.1667, 0.2213], ["Ga", 0.5, 0.5, 0.2213], ["Ga", 0.6667, 0.8333, 0.2213], ["Ga", 0.5, 0.0, 0.2213], ["Ga", 0.6667, 0.3333, 0.2213], ["Ga", 0.8333, 0.6667, 0.2213], ["Ga", 0.8333, 0.1667, 0.2213], ["N", 0.1667, 0.6667, 0.2349], ["N", 0.3333, 1.0, 0.2349], ["N", 0.1667, 0.1667, 0.2349], ["N", 0.3333, 0.5, 0.2349], ["N", 0.5, 0.8333, 0.2349], ["N", 0.5, 0.3333, 0.2349], ["N", 0.6667, 0.6667, 0.2349], ["N", 0.8333, 1.0, 0.2349], ["N", 0.6667, 0.1667, 0.2349], ["N", 0.8333, 0.5, 0.2349], ["N", 0.0, 0.8333, 0.2349], ["N", 1.0, 0.3333, 0.2349], ["H", 0.3333, 1.0, 0.2566], ["H", 0.1667, 0.1667, 0.2566], ["H", 0.3333, 0.5, 0.2566], ["H", 0.5, 0.8333, 0.2566], ["H", 0.6667, 0.6667, 0.2566], ["H", 0.6667, 0.1667, 0.2566], ["H", 0.8333, 0.5, 0.2566], ["H", 0.0, 0.8333, 0.2566], ["H", 1.0, 0.3333, 0.2566], ["O", 0.1224, 0.486, 0.6943], ["Sc", 0.1002, 0.1056, 0.7197], ["Sc", 0.0114, 0.857, 0.8763], ["O", 0.1578, 0.8129, 0.6376], ["O", 0.8837, 0.6587, 0.7367], ["O", 0.1692, 0.786, 0.7316], ["O", 0.5981, 0.2846, 0.7433], ["O", 0.1547, 0.9929, 0.9098], ["O", 0.0044, 0.6852, 0.9142], ["O", 0.8413, 0.1568, 0.6396], ["O", 0.275, 0.9598, 0.7901], ["Sc", 0.9424, 0.624, 0.8333], ["O", 0.9882, 0.0212, 0.8636], ["Sc", 0.9796, 0.3104, 0.6664], ["O", 0.9996, 0.1532, 0.6864], ["O", 0.9908, 0.1838, 0.9139], ["O", 0.8491, 0.3448, 0.9147], ["O", 0.3526, 0.6823, 0.6363], ["O", 0.8348, 0.851, 0.9141], ["Sc", 0.3302, 0.4972, 0.9322], ["Sc", 0.5055, 0.862, 0.6556], ["O", 0.948, 0.4584, 0.8519], ["O", 0.1825, 0.845, 0.9604], ["O", 0.4077, 0.4164, 0.7427], ["Lu", 0.0079, 0.8524, 0.9412], ["Sc", 0.0091, 0.1742, 0.8333], ["O", 0.3337, 0.181, 0.6354], ["Sc", 0.4981, 0.2665, 0.8713], ["O", 0.5115, 0.6683, 0.915], ["Sc", 0.4408, 0.2861, 0.7195], ["O", 0.4968, 0.5033, 0.9609], ["O", 0.3378, 0.8427, 0.915], ["O", 0.3443, 0.3392, 0.9119], ["Sc", 0.2506, 0.44, 0.7192], ["O", 0.6565, 0.5691, 0.7779], ["O", 0.8351, 0.6499, 0.6374], ["Sc", 0.6715, 0.1854, 0.717], ["Sc", 0.6737, 0.1772, 0.9328], ["O", 0.8307, 0.1753, 0.9618], ["O", 0.0003, 0.9987, 0.6383], ["O", 0.3546, 0.8208, 0.687], ["O", 0.393, 0.4702, 0.7974], ["O", 0.9061, 0.2361, 0.8039], ["O", 0.135, 0.1371, 0.8066], ["Sc", 0.4971, 0.1744, 0.6512], ["O", 0.1809, 0.365, 0.962], ["O", 0.2986, 0.1549, 0.8614], ["O", 0.479, 0.1576, 0.6922], ["O", 0.1233, 0.2794, 0.7472], ["Sc", 0.4994, 0.5964, 0.7638], ["O", 0.9876, 0.006, 0.9641], ["Lu", 0.9959, 0.825, 0.6629], ["O", 0.6701, 0.8096, 0.8611], ["Sc", 0.0097, 0.3412, 0.9425], ["Sc", 0.2335, 0.0432, 0.8253], ["O", 0.499, 0.0127, 0.6342], ["O", 0.5512, 0.4582, 0.8534], ["O", 0.1606, 0.0042, 0.6888], ["Sc", 0.0187, 0.5905, 0.7213], ["O", 0.5088, 0.0105, 0.958], ["O", 0.002, 0.5149, 0.9602], ["Sc", 0.8133, 0.7944, 0.73], ["Sc", 0.9367, 0.2689, 0.7623], ["Sc", 0.5596, 0.4341, 0.8116], ["O", 0.7816, 0.1372, 0.7405], ["Sc", 0.8089, 0.5191, 0.7707], ["O", 0.9718, 0.6753, 0.7922], ["O", 0.337, 0.6728, 0.9582], ["O", 0.1063, 0.8462, 0.8425], ["O", 0.6569, 0.3439, 0.6352], ["O", 0.8294, 0.665, 0.9613], ["O", 0.9873, 0.9508, 0.7464], ["O", 0.9925, 0.4777, 0.6376], ["O", 0.7583, 0.4397, 0.8113], ["O", 0.9885, 0.6406, 0.6819], ["Sc", 0.1691, 0.1865, 0.8902], ["O", 0.3535, 0.166, 0.9605], ["Sc", 0.2774, 0.2884, 0.7797], ["Sc", 0.1749, 0.1758, 0.6596], ["O", 0.8464, 0.1714, 0.8592], ["Sc", 0.6553, 0.637, 0.8751], ["Sc", 0.9958, 0.3558, 0.8811], ["O", 0.6818, 0.008, 0.9144], ["Sc", 0.4927, 0.3369, 0.9379], ["O", 0.3669, 0.6324, 0.7347], ["Lu", 0.1805, 0.6553, 0.6616], ["Sc", 0.4364, 0.1057, 0.7686], ["Sc", 0.7893, 0.9813, 0.8788], ["Sc", 0.6647, 0.6742, 0.9396], ["O", 0.148, 0.3219, 0.6391], ["O", 0.2815, 0.2942, 0.6954], ["O", 0.4204, 0.2392, 0.7966], ["Sc", 0.786, 0.2867, 0.8322], ["O", 0.6678, 0.8517, 0.6371], ["Sc", 0.8169, 0.985, 0.666], ["O", 0.5925, 0.2084, 0.8459], ["O", 0.6734, 0.342, 0.9588], ["O", 0.639, 0.9489, 0.6891], ["Sc", 0.3053, 0.9533, 0.7085], ["Lu", 0.0876, 0.8449, 0.7659], ["Sc", 0.335, 0.0113, 0.932], ["O", 0.8112, 0.3289, 0.686], ["O", 0.8443, 0.6795, 0.8614], ["Sc", 0.1711, 0.6765, 0.9325], ["O", 0.9345, 0.444, 0.7519], ["O", 0.5086, 0.1871, 0.9124], ["Sc", 0.502, 0.8387, 0.9325], ["O", 0.1307, 0.3086, 0.8622], ["O", 0.8461, 0.8465, 0.6896], ["O", 0.2948, 0.1168, 0.7406], ["O", 0.4732, 0.9916, 0.7366], ["O", 0.1519, 0.4926, 0.9139], ["Sc", 0.8466, 0.0183, 0.9399], ["Sc", 0.5074, 0.8361, 0.7233], ["Sc", 0.8319, 0.4819, 0.658], ["O", 0.6374, 0.7838, 0.7435], ["O", 0.6671, 0.5187, 0.9143], ["O", 0.6678, 0.8429, 0.9612], ["Sc", 0.8376, 0.5123, 0.932]]}, "structure_after_r2scan": {"lattice_angstrom": [[9.567, 5.524, 0.0], [-9.567, 5.524, 0.0], [0.0, 0.0, 46.947]], "sites_fractional": [["Ga", 0.0003, 0.495, 0.5976], ["Ga", 0.1664, 0.8298, 0.5991], ["Ga", 0.998, 0.9973, 0.5988], ["Ga", 0.1614, 0.3292, 0.6001], ["Ga", 0.336, 0.6672, 0.5976], ["Ga", 0.3287, 0.1643, 0.5963], ["Ga", 0.4996, 0.4985, 0.5908], ["Ga", 0.6682, 0.8352, 0.5985], ["Ga", 0.5, 0.9999, 0.5952], ["Ga", 0.669, 0.3345, 0.5963], ["Ga", 0.8348, 0.664, 0.599], ["Ga", 0.8335, 0.1628, 0.6007], ["N", 0.1669, 0.663, 0.5843], ["N", 0.3307, 0.9982, 0.5836], ["N", 0.1635, 0.1656, 0.5842], ["N", 0.3304, 0.4961, 0.5846], ["N", 0.5014, 0.8328, 0.5833], ["N", 0.4993, 0.3313, 0.5831], ["N", 0.6678, 0.6666, 0.5846], ["N", 0.8338, 0.9991, 0.5843], ["N", 0.67, 0.1675, 0.5841], ["N", 0.8356, 0.4995, 0.5837], ["N", 0.9997, 0.8315, 0.5846], ["N", 0.9981, 0.3287, 0.5844], ["Ga", 0.1662, 0.6664, 0.5428], ["Ga", 0.3321, 0.9989, 0.5423], ["Ga", 0.1652, 0.1664, 0.5428], ["Ga", 0.3304, 0.4991, 0.5421], ["Ga", 0.5005, 0.8332, 0.5422], ["Ga", 0.4999, 0.3315, 0.5413], ["Ga", 0.6692, 0.6691, 0.5421], ["Ga", 0.834, 0.0009, 0.543], ["Ga", 0.6686, 0.1669, 0.5426], ["Ga", 0.8345, 0.5006, 0.5424], ["Ga", 0.0005, 0.8337, 0.5432], ["Ga", 0.9991, 0.3321, 0.5431], ["N", 0.0, 0.5, 0.5287], ["N", 0.1667, 0.8333, 0.5287], ["N", 0.0, 0.0, 0.5287], ["N", 0.1667, 0.3333, 0.5287], ["N", 0.3333, 0.6667, 0.5287], ["N", 0.3333, 0.1667, 0.5287], ["N", 0.5, 0.5, 0.5287], ["N", 0.6667, 0.8333, 0.5287], ["N", 0.5, 0.0, 0.5287], ["N", 0.6667, 0.3333, 0.5287], ["N", 0.8333, 0.6667, 0.5287], ["N", 0.8333, 0.1667, 0.5287], ["Ga", 0.0, 0.5, 0.487], ["Ga", 0.1667, 0.8333, 0.487], ["Ga", 0.0, 0.0, 0.487], ["Ga", 0.1667, 0.3333, 0.487], ["Ga", 0.3333, 0.6667, 0.487], ["Ga", 0.3333, 0.1667, 0.487], ["Ga", 0.5, 0.5, 0.487], ["Ga", 0.6667, 0.8333, 0.487], ["Ga", 0.5, 0.0, 0.487], ["Ga", 0.6667, 0.3333, 0.487], ["Ga", 0.8333, 0.6667, 0.487], ["Ga", 0.8333, 0.1667, 0.487], ["N", 0.1667, 0.6667, 0.4734], ["N", 0.3333, 1.0, 0.4734], ["N", 0.1667, 0.1667, 0.4734], ["N", 0.3333, 0.5, 0.4734], ["N", 0.5, 0.8333, 0.4734], ["N", 0.5, 0.3333, 0.4734], ["N", 0.6667, 0.6667, 0.4734], ["N", 0.8333, 1.0, 0.4734], ["N", 0.6667, 0.1667, 0.4734], ["N", 0.8333, 0.5, 0.4734], ["N", 0.0, 0.8333, 0.4734], ["N", 1.0, 0.3333, 0.4734], ["Ga", 0.1667, 0.6667, 0.4317], ["Ga", 0.3333, 1.0, 0.4317], ["Ga", 0.1667, 0.1667, 0.4317], ["Ga", 0.3333, 0.5, 0.4317], ["Ga", 0.5, 0.8333, 0.4317], ["Ga", 0.5, 0.3333, 0.4317], ["Ga", 0.6667, 0.6667, 0.4317], ["Ga", 0.8333, 1.0, 0.4317], ["Ga", 0.6667, 0.1667, 0.4317], ["Ga", 0.8333, 0.5, 0.4317], ["Ga", 0.0, 0.8333, 0.4317], ["Ga", 1.0, 0.3333, 0.4317], ["N", 0.0, 0.5, 0.418], ["N", 0.1667, 0.8333, 0.418], ["N", 0.0, 0.0, 0.418], ["N", 0.1667, 0.3333, 0.418], ["N", 0.3333, 0.6667, 0.418], ["N", 0.3333, 0.1667, 0.418], ["N", 0.5, 0.5, 0.418], ["N", 0.6667, 0.8333, 0.418], ["N", 0.5, 0.0, 0.418], ["N", 0.6667, 0.3333, 0.418], ["N", 0.8333, 0.6667, 0.418], ["N", 0.8333, 0.1667, 0.418], ["Ga", 0.0, 0.5, 0.3764], ["Ga", 0.1667, 0.8333, 0.3764], ["Ga", 0.0, 0.0, 0.3764], ["Ga", 0.1667, 0.3333, 0.3764], ["Ga", 0.3333, 0.6667, 0.3764], ["Ga", 0.3333, 0.1667, 0.3764], ["Ga", 0.5, 0.5, 0.3764], ["Ga", 0.6667, 0.8333, 0.3764], ["Ga", 0.5, 0.0, 0.3764], ["Ga", 0.6667, 0.3333, 0.3764], ["Ga", 0.8333, 0.6667, 0.3764], ["Ga", 0.8333, 0.1667, 0.3764], ["N", 0.1667, 0.6667, 0.3627], ["N", 0.3333, 1.0, 0.3627], ["N", 0.1667, 0.1667, 0.3627], ["N", 0.3333, 0.5, 0.3627], ["N", 0.5, 0.8333, 0.3627], ["N", 0.5, 0.3333, 0.3627], ["N", 0.6667, 0.6667, 0.3627], ["N", 0.8333, 1.0, 0.3627], ["N", 0.6667, 0.1667, 0.3627], ["N", 0.8333, 0.5, 0.3627], ["N", 0.0, 0.8333, 0.3627], ["N", 1.0, 0.3333, 0.3627], ["H", 0.3333, 1.0, 0.341], ["H", 0.1667, 0.1667, 0.341], ["H", 0.3333, 0.5, 0.341], ["H", 0.5, 0.8333, 0.341], ["H", 0.6667, 0.6667, 0.341], ["H", 0.6667, 0.1667, 0.341], ["H", 0.8333, 0.5, 0.341], ["H", 0.0, 0.8333, 0.341], ["H", 1.0, 0.3333, 0.341], ["Ga", 0.0005, 0.5041, 0.9998], ["Ga", 0.1712, 0.836, 0.0002], ["Ga", 0.0003, 0.0044, 0.0025], ["Ga", 0.1704, 0.3371, 0.0004], ["Ga", 0.3336, 0.6673, 0.9981], ["Ga", 0.3343, 0.1665, 0.9993], ["Ga", 0.4983, 0.5007, 0.0007], ["Ga", 0.6659, 0.8362, 0.0008], ["Ga", 0.5002, 0.0024, 0.9979], ["Ga", 0.6674, 0.3352, 0.9987], ["Ga", 0.8326, 0.6663, 0.0009], ["Ga", 0.8315, 0.1685, 0.0016], ["N", 0.1685, 0.6681, 0.0132], ["N", 0.3358, 0.0016, 0.0136], ["N", 0.1703, 0.1704, 0.0138], ["N", 0.3351, 0.5045, 0.014], ["N", 0.498, 0.8353, 0.0129], ["N", 0.5013, 0.335, 0.0132], ["N", 0.6665, 0.6686, 0.0137], ["N", 0.8313, 0.0021, 0.0148], ["N", 0.6642, 0.1683, 0.0133], ["N", 0.8328, 0.5001, 0.0137], ["N", 0.0017, 0.8342, 0.0135], ["N", 0.0006, 0.3361, 0.0135], ["Ga", 0.1674, 0.6668, 0.0549], ["Ga", 0.3342, 0.0004, 0.0549], ["Ga", 0.1682, 0.1679, 0.0553], ["Ga", 0.3337, 0.5013, 0.0552], ["Ga", 0.499, 0.8337, 0.0546], ["Ga", 0.5004, 0.3334, 0.0548], ["Ga", 0.6665, 0.6669, 0.0553], ["Ga", 0.8326, 0.0002, 0.0559], ["Ga", 0.6654, 0.1666, 0.0549], ["Ga", 0.833, 0.4994, 0.0551], ["Ga", 0.0006, 0.8331, 0.0553], ["Ga", 0.0004, 0.334, 0.0551], ["N", 0.0, 0.5, 0.069], ["N", 0.1667, 0.8333, 0.069], ["N", 0.0, 0.0, 0.069], ["N", 0.1667, 0.3333, 0.069], ["N", 0.3333, 0.6667, 0.069], ["N", 0.3333, 0.1667, 0.069], ["N", 0.5, 0.5, 0.069], ["N", 0.6667, 0.8333, 0.069], ["N", 0.5, 0.0, 0.069], ["N", 0.6667, 0.3333, 0.069], ["N", 0.8333, 0.6667, 0.069], ["N", 0.8333, 0.1667, 0.069], ["Ga", 0.0, 0.5, 0.1106], ["Ga", 0.1667, 0.8333, 0.1106], ["Ga", 0.0, 0.0, 0.1106], ["Ga", 0.1667, 0.3333, 0.1106], ["Ga", 0.3333, 0.6667, 0.1106], ["Ga", 0.3333, 0.1667, 0.1106], ["Ga", 0.5, 0.5, 0.1106], ["Ga", 0.6667, 0.8333, 0.1106], ["Ga", 0.5, 0.0, 0.1106], ["Ga", 0.6667, 0.3333, 0.1106], ["Ga", 0.8333, 0.6667, 0.1106], ["Ga", 0.8333, 0.1667, 0.1106], ["N", 0.1667, 0.6667, 0.1243], ["N", 0.3333, 1.0, 0.1243], ["N", 0.1667, 0.1667, 0.1243], ["N", 0.3333, 0.5, 0.1243], ["N", 0.5, 0.8333, 0.1243], ["N", 0.5, 0.3333, 0.1243], ["N", 0.6667, 0.6667, 0.1243], ["N", 0.8333, 1.0, 0.1243], ["N", 0.6667, 0.1667, 0.1243], ["N", 0.8333, 0.5, 0.1243], ["N", 0.0, 0.8333, 0.1243], ["N", 1.0, 0.3333, 0.1243], ["Ga", 0.1667, 0.6667, 0.166], ["Ga", 0.3333, 1.0, 0.166], ["Ga", 0.1667, 0.1667, 0.166], ["Ga", 0.3333, 0.5, 0.166], ["Ga", 0.5, 0.8333, 0.166], ["Ga", 0.5, 0.3333, 0.166], ["Ga", 0.6667, 0.6667, 0.166], ["Ga", 0.8333, 1.0, 0.166], ["Ga", 0.6667, 0.1667, 0.166], ["Ga", 0.8333, 0.5, 0.166], ["Ga", 0.0, 0.8333, 0.166], ["Ga", 1.0, 0.3333, 0.166], ["N", 0.0, 0.5, 0.1796], ["N", 0.1667, 0.8333, 0.1796], ["N", 0.0, 0.0, 0.1796], ["N", 0.1667, 0.3333, 0.1796], ["N", 0.3333, 0.6667, 0.1796], ["N", 0.3333, 0.1667, 0.1796], ["N", 0.5, 0.5, 0.1796], ["N", 0.6667, 0.8333, 0.1796], ["N", 0.5, 0.0, 0.1796], ["N", 0.6667, 0.3333, 0.1796], ["N", 0.8333, 0.6667, 0.1796], ["N", 0.8333, 0.1667, 0.1796], ["Ga", 0.0, 0.5, 0.2213], ["Ga", 0.1667, 0.8333, 0.2213], ["Ga", 0.0, 0.0, 0.2213], ["Ga", 0.1667, 0.3333, 0.2213], ["Ga", 0.3333, 0.6667, 0.2213], ["Ga", 0.3333, 0.1667, 0.2213], ["Ga", 0.5, 0.5, 0.2213], ["Ga", 0.6667, 0.8333, 0.2213], ["Ga", 0.5, 0.0, 0.2213], ["Ga", 0.6667, 0.3333, 0.2213], ["Ga", 0.8333, 0.6667, 0.2213], ["Ga", 0.8333, 0.1667, 0.2213], ["N", 0.1667, 0.6667, 0.2349], ["N", 0.3333, 1.0, 0.2349], ["N", 0.1667, 0.1667, 0.2349], ["N", 0.3333, 0.5, 0.2349], ["N", 0.5, 0.8333, 0.2349], ["N", 0.5, 0.3333, 0.2349], ["N", 0.6667, 0.6667, 0.2349], ["N", 0.8333, 1.0, 0.2349], ["N", 0.6667, 0.1667, 0.2349], ["N", 0.8333, 0.5, 0.2349], ["N", 0.0, 0.8333, 0.2349], ["N", 1.0, 0.3333, 0.2349], ["H", 0.3333, 1.0, 0.2566], ["H", 0.1667, 0.1667, 0.2566], ["H", 0.3333, 0.5, 0.2566], ["H", 0.5, 0.8333, 0.2566], ["H", 0.6667, 0.6667, 0.2566], ["H", 0.6667, 0.1667, 0.2566], ["H", 0.8333, 0.5, 0.2566], ["H", 0.0, 0.8333, 0.2566], ["H", 1.0, 0.3333, 0.2566], ["O", 0.1232, 0.4807, 0.6941], ["Sc", 0.0996, 0.0992, 0.7199], ["Sc", 0.0071, 0.8481, 0.8762], ["O", 0.1587, 0.8096, 0.6376], ["O", 0.875, 0.6442, 0.7354], ["O", 0.1662, 0.781, 0.7321], ["O", 0.5974, 0.2789, 0.7437], ["O", 0.1518, 0.9876, 0.9099], ["O", 0.0012, 0.6815, 0.9143], ["O", 0.8421, 0.1544, 0.6397], ["O", 0.2772, 0.9544, 0.7905], ["Sc", 0.9368, 0.6155, 0.833], ["O", 0.9845, 0.0135, 0.8638], ["Sc", 0.9806, 0.3074, 0.6668], ["O", 0.0005, 0.1495, 0.6864], ["O", 0.9871, 0.1789, 0.9137], ["O", 0.8464, 0.3402, 0.9147], ["O", 0.3529, 0.6793, 0.6363], ["O", 0.831, 0.8463, 0.9143], ["Sc", 0.3269, 0.4928, 0.932], ["Sc", 0.5057, 0.8595, 0.656], ["O", 0.9433, 0.4509, 0.8518], ["O", 0.1795, 0.842, 0.9604], ["O", 0.4078, 0.4118, 0.7429], ["Lu", 0.0048, 0.8487, 0.941], ["Sc", 0.0062, 0.165, 0.8329], ["O", 0.3352, 0.1792, 0.6355], ["Sc", 0.4975, 0.2608, 0.8711], ["O", 0.508, 0.6638, 0.9152], ["Sc", 0.4411, 0.2815, 0.7199], ["O", 0.4946, 0.5, 0.9609], ["O", 0.3348, 0.8384, 0.9151], ["O", 0.3393, 0.334, 0.9123], ["Sc", 0.2523, 0.4344, 0.7191], ["O", 0.6543, 0.5624, 0.7779], ["O", 0.8357, 0.6478, 0.6375], ["Sc", 0.6715, 0.181, 0.717], ["Sc", 0.6707, 0.173, 0.9326], ["O", 0.8287, 0.172, 0.9618], ["O", 0.0011, 0.9953, 0.6383], ["O", 0.3547, 0.8176, 0.6871], ["O", 0.3903, 0.4629, 0.7973], ["O", 0.9067, 0.2308, 0.8038], ["O", 0.1342, 0.1285, 0.8066], ["Sc", 0.4974, 0.1716, 0.6518], ["O", 0.1772, 0.3619, 0.962], ["O", 0.2971, 0.149, 0.8617], ["O", 0.4802, 0.1534, 0.6926], ["O", 0.1235, 0.2726, 0.7469], ["Sc", 0.4986, 0.592, 0.7642], ["O", 0.9845, 0.0019, 0.9641], ["Lu", 0.9973, 0.8226, 0.6635], ["O", 0.6662, 0.8021, 0.8612], ["Sc", 0.0065, 0.3372, 0.9421], ["Sc", 0.233, 0.0362, 0.8258], ["O", 0.4998, 0.0106, 0.6344], ["O", 0.5487, 0.451, 0.8535], ["O", 0.1621, 0.0008, 0.6887], ["Sc", 0.0164, 0.5838, 0.7215], ["O", 0.5068, 0.007, 0.958], ["O", 0.9994, 0.5115, 0.9601], ["Sc", 0.8127, 0.7864, 0.7301], ["Sc", 0.9377, 0.2632, 0.7622], ["Sc", 0.5575, 0.4276, 0.8114], ["O", 0.782, 0.1329, 0.7403], ["Sc", 0.8057, 0.5111, 0.7704], ["O", 0.9677, 0.6697, 0.7918], ["O", 0.3343, 0.6698, 0.9583], ["O", 0.1022, 0.839, 0.8423], ["O", 0.6575, 0.3415, 0.6355], ["O", 0.8267, 0.6616, 0.9613], ["O", 0.9879, 0.9429, 0.7462], ["O", 0.9937, 0.4753, 0.6375], ["O", 0.7562, 0.4324, 0.8109], ["O", 0.9907, 0.6383, 0.6818], ["Sc", 0.1664, 0.1795, 0.8901], ["O", 0.3527, 0.1629, 0.9606], ["Sc", 0.2765, 0.2808, 0.7795], ["Sc", 0.1763, 0.173, 0.66], ["O", 0.8444, 0.1649, 0.8589], ["Sc", 0.6505, 0.629, 0.8752], ["Sc", 0.9927, 0.3485, 0.8806], ["O", 0.6784, 0.0035, 0.9144], ["Sc", 0.4899, 0.3334, 0.9377], ["O", 0.3684, 0.6277, 0.7342], ["Lu", 0.182, 0.6517, 0.6621], ["Sc", 0.4375, 0.1007, 0.769], ["Sc", 0.7853, 0.9746, 0.8786], ["Sc", 0.6625, 0.6711, 0.9394], ["O", 0.1487, 0.3185, 0.6391], ["O", 0.2834, 0.2894, 0.6953], ["O", 0.4202, 0.2334, 0.7965], ["Sc", 0.7844, 0.2793, 0.8316], ["O", 0.6674, 0.8491, 0.6372], ["Sc", 0.817, 0.9818, 0.6664], ["O", 0.5907, 0.2022, 0.8456], ["O", 0.6713, 0.3387, 0.9588], ["O", 0.6398, 0.9475, 0.6892], ["Sc", 0.3044, 0.9484, 0.7092], ["Lu", 0.0897, 0.8417, 0.7669], ["Sc", 0.3317, 0.0076, 0.9317], ["O", 0.8128, 0.3275, 0.6861], ["O", 0.84, 0.671, 0.8617], ["Sc", 0.1678, 0.6718, 0.9322], ["O", 0.934, 0.4372, 0.7519], ["O", 0.506, 0.1831, 0.9124], ["Sc", 0.4991, 0.8347, 0.9324], ["O", 0.1275, 0.3004, 0.8619], ["O", 0.8463, 0.843, 0.6897], ["O", 0.2946, 0.1117, 0.741], ["O", 0.4734, 0.987, 0.7368], ["O", 0.1488, 0.488, 0.9138], ["Sc", 0.8438, 0.0147, 0.9397], ["Sc", 0.5087, 0.8318, 0.7236], ["Sc", 0.8338, 0.4798, 0.6582], ["O", 0.6377, 0.7774, 0.7431], ["O", 0.6634, 0.5141, 0.9145], ["O", 0.6653, 0.8392, 0.9612], ["Sc", 0.8345, 0.5077, 0.9317]]}, "definitions": "The barrier for holes is the channel's valence edge less the insulator's, and that for electrons is the insulator's conduction edge less the channel's. By our own rule, the glass's valence edge passes over one filled level for every 20 anions, which in oxides usually puts it 0.2 to 0.7 eV under the highest, and with nitrogen can put it further. Its conduction edge passes over up to as many empty levels that are spread over fewer than ten atoms.", "run_times": ["r²SCAN and HSE06 on the channel's crystal (4 atoms): 11 s on 16 vCPUs (Intel Xeon).", "melt, quench and vibrations of the glass with PET-MAD, 6 runs (105 atoms): 1,965 to 2,564 s each on 4 vCPUs (AMD EPYC).", "r²SCAN relaxation of the glass in the DFT code, 6 runs (105 atoms): 115 to 315 s each on 16 vCPUs (AMD EPYC).", "levels of the glass in the DFT code, once with HSE06 and twice with dielectric-dependent PBE0, 6 runs (105 atoms): 266 to 938 s each on 16 vCPUs (AMD EPYC, Intel Xeon).", "melt and quench of the insulator on the channel with PET-MAD, 10 runs (287 atoms): 831 to 2,193 s each on 16 vCPUs (AMD EPYC, Intel Xeon).", "r²SCAN relaxation of the stack in the DFT code, 10 runs (377 atoms): 356 to 1,057 s each on 16 vCPUs (AMD EPYC, Intel Xeon)."]}